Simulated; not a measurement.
{"material": "amorphous Ga₀.₈Mg₀.₂O₁.₀₂N₀.₂₅ on 4H-SiC", "family": "amorphous insulators on GaN and silicon carbide", "design": {"channel": "4H-SiC", "host": "Ga", "guest": "Mg", "share": 0.2, "nitrogen": 0.2}, "what": "one cell of amorphous Ga₀.₈Mg₀.₂O₁.₀₂N₀.₂₅", "formula": "Ga44Mg11N14O56", "method": "Quenched from the melt with the learned potential PET-MAD, which also gave the vibrations, and relaxed with its cell in r²SCAN (our DFT code). The gap with vibrations is from one snapshot, so its difference from the gap at rest is noisy. A gap is at Γ. It passes over one filled level for every 20 anions, and up to as many empty ones that are spread over fewer than ten atoms. The optical permittivity is from r²SCAN in VASP.", "check_against_measurements": {"summary": "Barriers for holes were compared with 18 photoemission values from three groups, mostly of simple oxides on GaN. A change of insulator within one group's values was 0.63 eV off, against 1.03 eV for predicting no change, but among the metal oxides alone it was hardly better than predicting no change. Barriers for electrons failed the same check (1.6 eV off, no better than no change), and oxynitrides, the interface's own dipole and the other properties are unchecked.", "properties": {"barrier for holes": {"bar": "missed, with an error in a change of 0.63 eV, where 0.5 was allowed and predicting no change gives 1.03", "least_change_taken_as_resolved": "0.65 eV"}}, "failed": {"barrier for electrons": "an error in a change of 1.63 eV, against a bar of 0.50 and 1.60 for predicting no change"}}, "known_limit": "Against 12 measured cases on GaN and SiC, ten of this method's conduction edges were within about 0.8 eV, as often high as low. MgO's was about 3 eV too low, and that of an oxide of Al and Ti 1.5 eV too high. So a change in the barrier for electrons between insulators was no better than predicting none.", "caveats": ["By our own rule, a cell is partly crystallised if its cations' strongest Bragg peak is over half a perfect crystal's. Glassy ones have 0.15 to 0.4 of it, and some lie between.", "The hybrid's gaps of these glasses can miss those of real films by about 2 eV either way. Silica's is 9.9 eV against a measured 8.9 (Afanas'ev and Stesmans, 2000), and MgO's barriers on GaN are 2.3 eV for holes and 0.1 for electrons, against a measured 1.2 and 2.8 (Supardan and colleagues, 2019)."], "quench_ps": 14.4, "partly_crystallised": false, "density_g_cm3": 4.721, "optical_permittivity_zz": 3.722, "gap_ev": {"r2scan": 2.354, "hse06": 3.338, "dielectric_dependent_pbe0": 4.23, "dielectric_dependent_pbe0_with_vibrations": 3.934}, "cations": {"Ga": {"anions_around": 4.227, "median_bond_angstrom": 1.896}, "Mg": {"anions_around": 4.727, "median_bond_angstrom": 2.05}}, "largest_force_left_ev_angstrom": 0.012, "structure_from_learned_potential": {"lattice_angstrom": [[11.596, 0.0, 0.0], [0.0, 11.596, 0.0], [0.0, 0.0, 11.596]], "sites_fractional": [["O", 0.5078, 0.8548, 0.362], ["Mg", 0.2756, 0.7376, 0.0639], ["O", 0.9938, 0.2641, 0.2563], ["N", 0.1316, 0.2415, 0.8198], ["Ga", 0.7098, 0.8064, 0.5981], ["O", 0.1765, 0.4797, 0.8271], ["Ga", 0.0541, 0.3896, 0.7587], ["O", 0.6291, 0.2671, 0.9066], ["Ga", 0.3388, 0.5255, 0.5588], ["O", 0.1792, 0.3743, 0.0573], ["O", 0.5529, 0.3748, 0.2727], ["O", 0.7629, 0.5557, 0.9335], ["Ga", 0.3583, 0.0261, 0.9816], ["N", 0.5684, 0.7286, 0.5969], ["Ga", 0.0404, 0.1013, 0.7922], ["O", 0.1772, 0.5285, 0.5882], ["Ga", 0.9327, 0.7227, 0.7212], ["Ga", 0.7697, 0.6008, 0.4038], ["Ga", 0.2112, 0.6014, 0.7332], ["Ga", 0.9193, 0.9556, 0.5787], ["Ga", 0.4766, 0.2499, 0.2185], ["Mg", 0.73, 0.1715, 0.3234], ["Ga", 0.0763, 0.2902, 0.9699], ["Ga", 0.8507, 0.8523, 0.1355], ["O", 0.3745, 0.5325, 0.2392], ["Ga", 0.4251, 0.247, 0.5718], ["Ga", 0.0737, 0.0484, 0.1076], ["O", 0.7581, 0.7683, 0.0353], ["Ga", 0.8704, 0.271, 0.1501], ["O", 0.7764, 0.3291, 0.2839], ["O", 0.119, 0.0505, 0.2618], ["Ga", 0.4609, 0.7581, 0.7113], ["O", 0.5726, 0.1323, 0.2593], ["N", 0.9567, 0.952, 0.0555], ["Mg", 0.2216, 0.4448, 0.2042], ["O", 0.9824, 0.8109, 0.5982], ["Ga", 0.687, 0.4295, 0.1945], ["Ga", 0.4595, 0.5812, 0.1054], ["O", 0.1759, 0.6124, 0.1873], ["O", 0.8964, 0.123, 0.8555], ["O", 0.9986, 0.1842, 0.0541], ["O", 0.7603, 0.7671, 0.4403], ["Ga", 0.7852, 0.9139, 0.3715], ["Ga", 0.4484, 0.4607, 0.7821], ["N", 0.012, 0.0846, 0.6311], ["O", 0.1213, 0.9667, 0.8444], ["O", 0.9347, 0.7466, 0.2151], ["O", 0.9536, 0.5826, 0.0415], ["O", 0.3288, 0.8649, 0.942], ["O", 0.1824, 0.9479, 0.4829], ["N", 0.3783, 0.5934, 0.7091], ["Ga", 0.2451, 0.3186, 0.4071], ["Ga", 0.8993, 0.2069, 0.6019], ["O", 0.9641, 0.3787, 0.8955], ["O", 0.1387, 0.2009, 0.4379], ["N", 0.4592, 0.7412, 0.1156], ["O", 0.2761, 0.8148, 0.2501], ["Mg", 0.5167, 0.0284, 0.3901], ["N", 0.7652, 0.9511, 0.6377], ["Mg", 0.1459, 0.8011, 0.5596], ["N", 0.927, 0.5262, 0.4431], ["Ga", 0.8544, 0.0677, 0.0007], ["Ga", 0.225, 0.9445, 0.3335], ["Mg", 0.7295, 0.149, 0.8249], ["O", 0.3966, 0.3264, 0.7095], ["Ga", 0.8865, 0.4975, 0.601], ["Mg", 0.9165, 0.3645, 0.3716], ["N", 0.3862, 0.3852, 0.4783], ["Ga", 0.1607, 0.0921, 0.555], ["O", 0.7777, 0.3735, 0.0668], ["O", 0.7388, 0.9216, 0.2215], ["O", 0.8822, 0.2095, 0.4439], ["O", 0.7905, 0.1329, 0.1399], ["N", 0.3577, 0.8822, 0.6865], ["O", 0.7365, 0.524, 0.556], ["O", 0.3622, 0.0182, 0.2896], ["Mg", 0.6598, 0.5924, 0.6871], ["O", 0.7118, 0.0112, 0.9473], ["Ga", 0.4096, 0.0337, 0.6755], ["Ga", 0.0448, 0.6786, 0.1296], ["Ga", 0.4373, 0.8667, 0.2191], ["Ga", 0.5233, 0.7187, 0.4437], ["O", 0.1612, 0.4455, 0.362], ["N", 0.2924, 0.1452, 0.625], ["O", 0.3167, 0.2814, 0.2661], ["Ga", 0.7984, 0.6221, 0.0826], ["Ga", 0.2461, 0.8706, 0.8003], ["O", 0.5604, 0.7911, 0.8452], ["Ga", 0.2648, 0.6635, 0.3156], ["O", 0.5807, 0.4856, 0.0711], ["N", 0.3981, 0.1145, 0.8486], ["Ga", 0.4764, 0.2368, 0.9312], ["O", 0.376, 0.6336, 0.4391], ["O", 0.7692, 0.7175, 0.7194], ["O", 0.7618, 0.5686, 0.2303], ["Ga", 0.6766, 0.0743, 0.5813], ["Ga", 0.2673, 0.4565, 0.9568], ["O", 0.2232, 0.0637, 0.0573], ["Ga", 0.2857, 0.2163, 0.7732], ["O", 0.1511, 0.6981, 0.4236], ["N", 0.9614, 0.5603, 0.7375], ["Ga", 0.4727, 0.4809, 0.3609], ["O", 0.4855, 0.9627, 0.0741], ["O", 0.6915, 0.0371, 0.4222], ["Mg", 0.7407, 0.8274, 0.87], ["O", 0.4016, 0.3819, 0.9177], ["Ga", 0.0039, 0.1348, 0.3577], ["Mg", 0.2804, 0.137, 0.194], ["Mg", 0.6433, 0.036, 0.1185], ["O", 0.9625, 0.3508, 0.6326], ["Ga", 0.6668, 0.4249, 0.9407], ["O", 0.9298, 0.9824, 0.4107], ["O", 0.3351, 0.5893, 0.9977], ["Ga", 0.4937, 0.8203, 0.9817], ["Ga", 0.9145, 0.5303, 0.8939], ["O", 0.7517, 0.195, 0.6599], ["O", 0.9155, 0.8124, 0.8499], ["O", 0.1597, 0.7484, 0.7364], ["Ga", 0.083, 0.5581, 0.4499], ["O", 0.1196, 0.7651, 0.0158], ["N", 0.5153, 0.106, 0.5671], ["O", 0.4242, 0.1973, 0.0784], ["O", 0.6006, 0.4817, 0.7984], ["O", 0.5928, 0.5879, 0.3802], ["Ga", 0.0297, 0.8657, 0.9367]]}, "structure_after_r2scan": {"lattice_angstrom": [[11.553, 0.081, -0.012], [0.081, 11.47, 0.039], [-0.012, 0.039, 11.753]], "sites_fractional": [["O", 0.5087, 0.8533, 0.3616], ["Mg", 0.2751, 0.7372, 0.0651], ["O", 0.9953, 0.2649, 0.2552], ["N", 0.1312, 0.2422, 0.8205], ["Ga", 0.7107, 0.8068, 0.5983], ["O", 0.1774, 0.4813, 0.8288], ["Ga", 0.0515, 0.3926, 0.7624], ["O", 0.6301, 0.2658, 0.9085], ["Ga", 0.3393, 0.5244, 0.5592], ["O", 0.1807, 0.3724, 0.0567], ["O", 0.5539, 0.376, 0.2744], ["O", 0.76, 0.5595, 0.9345], ["Ga", 0.3552, 0.0219, 0.9767], ["N", 0.5683, 0.7305, 0.5985], ["Ga", 0.0399, 0.1031, 0.7905], ["O", 0.1773, 0.5283, 0.5881], ["Ga", 0.9349, 0.7236, 0.7224], ["Ga", 0.7678, 0.6006, 0.4071], ["Ga", 0.2113, 0.6, 0.7315], ["Ga", 0.9198, 0.9565, 0.5769], ["Ga", 0.4766, 0.2534, 0.2177], ["Mg", 0.7295, 0.1673, 0.3139], ["Ga", 0.0776, 0.2898, 0.9691], ["Ga", 0.8502, 0.8546, 0.1359], ["O", 0.374, 0.5334, 0.2424], ["Ga", 0.4238, 0.2466, 0.5731], ["Ga", 0.073, 0.0475, 0.1082], ["O", 0.756, 0.7718, 0.0377], ["Ga", 0.8729, 0.271, 0.1483], ["O", 0.7768, 0.3269, 0.2816], ["O", 0.1176, 0.049, 0.2606], ["Ga", 0.4609, 0.7558, 0.7132], ["O", 0.5714, 0.1309, 0.2561], ["N", 0.9558, 0.9527, 0.0545], ["Mg", 0.2204, 0.4423, 0.2039], ["O", 0.9822, 0.809, 0.5978], ["Ga", 0.6867, 0.43, 0.1942], ["Ga", 0.4577, 0.5793, 0.1084], ["O", 0.1747, 0.6118, 0.1881], ["O", 0.8958, 0.1243, 0.8541], ["O", 0.9979, 0.1856, 0.0535], ["O", 0.7598, 0.7675, 0.442], ["Ga", 0.7872, 0.9134, 0.3717], ["Ga", 0.4494, 0.4592, 0.782], ["N", 0.0132, 0.084, 0.6314], ["O", 0.12, 0.9664, 0.8447], ["O", 0.9355, 0.7482, 0.2161], ["O", 0.9517, 0.584, 0.0422], ["O", 0.3277, 0.8604, 0.9402], ["O", 0.1865, 0.948, 0.4823], ["N", 0.3786, 0.5928, 0.7076], ["Ga", 0.2474, 0.3184, 0.4061], ["Ga", 0.8997, 0.2081, 0.6005], ["O", 0.9637, 0.3812, 0.8981], ["O", 0.1424, 0.1997, 0.4374], ["N", 0.4602, 0.7407, 0.1166], ["O", 0.2766, 0.814, 0.2519], ["Mg", 0.5176, 0.0278, 0.3881], ["N", 0.7661, 0.9523, 0.6356], ["Mg", 0.1451, 0.8002, 0.5568], ["N", 0.9252, 0.526, 0.4447], ["Ga", 0.8529, 0.0699, 0.9978], ["Ga", 0.2262, 0.9459, 0.3335], ["Mg", 0.7283, 0.1483, 0.8202], ["O", 0.3972, 0.3268, 0.7085], ["Ga", 0.8871, 0.497, 0.602], ["Mg", 0.9145, 0.3652, 0.3692], ["N", 0.3868, 0.3843, 0.4777], ["Ga", 0.1618, 0.092, 0.5563], ["O", 0.7791, 0.3764, 0.0673], ["O", 0.7402, 0.9258, 0.2234], ["O", 0.8876, 0.2117, 0.4447], ["O", 0.7887, 0.1346, 0.1355], ["N", 0.357, 0.8819, 0.6892], ["O", 0.7361, 0.5238, 0.5601], ["O", 0.363, 0.0182, 0.2872], ["Mg", 0.6617, 0.5921, 0.6905], ["O", 0.7114, 0.0114, 0.9449], ["Ga", 0.4105, 0.0329, 0.6761], ["Ga", 0.0439, 0.6789, 0.129], ["Ga", 0.4374, 0.8655, 0.2197], ["Ga", 0.5225, 0.7188, 0.4477], ["O", 0.1613, 0.4463, 0.3615], ["N", 0.2918, 0.1462, 0.6273], ["O", 0.3164, 0.282, 0.2655], ["Ga", 0.7958, 0.6226, 0.0834], ["Ga", 0.2445, 0.8686, 0.8], ["O", 0.5601, 0.7878, 0.8469], ["Ga", 0.2635, 0.6614, 0.3155], ["O", 0.5783, 0.4817, 0.0717], ["N", 0.3987, 0.1145, 0.8495], ["Ga", 0.477, 0.2347, 0.9336], ["O", 0.3769, 0.6322, 0.4403], ["O", 0.7706, 0.7182, 0.7198], ["O", 0.759, 0.57, 0.2293], ["Ga", 0.677, 0.077, 0.5775], ["Ga", 0.2673, 0.4564, 0.9571], ["O", 0.2225, 0.0618, 0.0564], ["Ga", 0.286, 0.2177, 0.7734], ["O", 0.1503, 0.6975, 0.4228], ["N", 0.9619, 0.5588, 0.7391], ["Ga", 0.4733, 0.4818, 0.3633], ["O", 0.4842, 0.9631, 0.0699], ["O", 0.6923, 0.0392, 0.421], ["Mg", 0.74, 0.825, 0.8715], ["O", 0.4012, 0.3807, 0.9149], ["Ga", 0.0078, 0.1364, 0.3582], ["Mg", 0.2855, 0.1382, 0.1867], ["Mg", 0.6409, 0.0368, 0.1144], ["O", 0.9624, 0.3503, 0.6367], ["Ga", 0.6669, 0.4249, 0.943], ["O", 0.9309, 0.9822, 0.4114], ["O", 0.3348, 0.5881, 0.0015], ["Ga", 0.4946, 0.8179, 0.9826], ["Ga", 0.9128, 0.5342, 0.8955], ["O", 0.7511, 0.1973, 0.6566], ["O", 0.9158, 0.8087, 0.8523], ["O", 0.1581, 0.7485, 0.7345], ["Ga", 0.0817, 0.5573, 0.45], ["O", 0.1191, 0.7645, 0.0163], ["N", 0.5146, 0.104, 0.5665], ["O", 0.4239, 0.2025, 0.0798], ["O", 0.6015, 0.4811, 0.8003], ["O", 0.5946, 0.5872, 0.3845], ["Ga", 0.0286, 0.8665, 0.9369]]}, "run_times": ["r²SCAN and HSE06 on the channel's crystal in our DFT code (8 atoms): 8 s on 16 vCPUs (Intel Xeon).", "melt, quench and vibrations of the glass with PET-MAD, 6 runs (125 atoms): 1,481 to 2,695 s each on 4 vCPUs (AMD EPYC, Intel Xeon).", "r²SCAN relaxation of the glass in our DFT code, 6 runs (125 atoms): 164 to 1,038 s each on 16 vCPUs (AMD EPYC, Intel Xeon).", "levels of the glass in our DFT code, once with HSE06 and twice with dielectric-dependent PBE0, 6 runs (125 atoms): 477 to 850 s each on 16 vCPUs (AMD EPYC, Intel Xeon).", "melt and quench of the insulator on the channel with PET-MAD, 10 runs (304 atoms): 759 to 2,053 s each on 16 vCPUs (AMD EPYC, Intel Xeon).", "r²SCAN relaxation of the stack in our DFT code, 10 runs (400 atoms): 301 to 910 s each on 16 vCPUs (AMD EPYC, Intel Xeon)."]}